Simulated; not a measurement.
{"formula": "RbBiSiS4", "space_group": "P2_1/c", "property": "electric field gradients and quadrupole couplings", "method": {"name": "r²SCAN+rVV10", "program": "dft", "known_error": "In our tests on 74 crystals, 83 quadrupole couplings of various elements lay typically 10% from the measured ones, and within 25% four times in five, though small ones can be far off."}, "notes": ["The gradients are for atoms at rest. Vzz is the tensor's principal value of largest size. A coupling is the size of eQVzz/h, for the isotope's tabulated quadrupole moment Q (Stone, IAEA, INDC(NDS)-0833, 2021, and for Bi arXiv:2503.19488). A site's number counts its element's sites in the structure's order. The gradients are calculated with harder PAW data than usual, which can change the gradients at elements other than Bi by about a tenth.", "Spin–orbit coupling is left out, which can move the gradients at and beside Bi. In our tests it moved some heavy elements' by next to nothing, and Bi's in Bi₂Se₃ by over half.", "The remaining notes are on the crystal's structure and ground state.", "Without spin–orbit coupling, the gap in r²SCAN+rVV10 of a compound of Pb, Bi or Po can be far wider than the real one, as it is in PbTe and Bi₂Te₃.", "With spin–orbit coupling a gap in r²SCAN+rVV10 is usually too narrow, so it needn't be nearer the real one than the gap without."], "caution": "Some of these results are doubtful; see the notes after them.", "values": {"sites": {"Rb": {"Vzz_1e21_V_per_m2": 2.37, "asymmetry": 0.21, "isotope": "87Rb", "quadrupole_coupling_size_MHz": 7.65, "highest_NQR_line_MHz": 3.85}, "Bi": {"Vzz_1e21_V_per_m2": 12.5, "asymmetry": 0.23, "Vzz_axis": "at 80° to its shortest bond (to S)", "isotope": "209Bi", "quadrupole_coupling_size_MHz": 128, "highest_NQR_line_MHz": 21.2}, "Si": {"Vzz_1e21_V_per_m2": 1.07, "asymmetry": 0.97}, "S1": {"Vzz_1e21_V_per_m2": -9.69, "asymmetry": 0.69, "isotope": "33S", "quadrupole_coupling_size_MHz": 16.3, "highest_NQR_line_MHz": 8.75}, "S2": {"Vzz_1e21_V_per_m2": -7.93, "asymmetry": 0.57, "isotope": "33S", "quadrupole_coupling_size_MHz": 13.3, "highest_NQR_line_MHz": 7.01}, "S3": {"Vzz_1e21_V_per_m2": 6.54, "asymmetry": 0.29, "isotope": "33S", "quadrupole_coupling_size_MHz": 11.0, "highest_NQR_line_MHz": 5.57}, "S4": {"Vzz_1e21_V_per_m2": -6.61, "asymmetry": 0.95, "isotope": "33S", "quadrupole_coupling_size_MHz": 11.1, "highest_NQR_line_MHz": 6.32}}}, "structure": {"cell": {"a": 6.47, "b": 6.731, "c": 17.745, "beta": 108.33}, "sites": [["Rb", "4e", 0.219, 0.2534, 0.4655], ["Bi", "4e", 0.2617, 0.2051, 0.2226], ["Si", "4e", 0.2971, 0.7304, 0.8412], ["S", "4e", 0.0944, 0.7555, 0.414], ["S", "4e", 0.0978, 0.685, 0.7205], ["S", "4e", 0.4775, 0.5065, 0.1351], ["S", "4e", 0.4914, 0.509, 0.3557]], "relaxed_in": "r²SCAN+rVV10", "starting_structure": "a measured one from the Crystallography Open Database"}, "ground_state": {"method": "r²SCAN+rVV10", "program": "dft", "energy_above_hull_meV_per_atom": 0, "magnetic_order": "none"}, "notes_on_the_results": {"notes": ["By Löwdin's projections, Bi's p orbital along the axis of Vzz holds 0.68 electrons, and the two across it 0.70 each on average. These counts move charge from anions to cations, so they compare only between sites with like neighbours, and to about 0.03 electron. In our tests an imbalance of under 0.2 electron followed the gradient poorly.", "Where the asymmetry is near 1, Vzz's sign and axis say little."]}, "run_times": {"this_property": ["r²SCAN+rVV10 single point with electric field gradients (28 atoms, 60 k-points, 800 eV cutoff): 54 s on 16 vCPUs (AMD EPYC).", "r²SCAN+rVV10 single point (28 atoms, 60 k-points): 28 s on 16 vCPUs (AMD EPYC).", "Together these used 22 vCPU-minutes."]}}